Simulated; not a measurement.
{"fragment": "O", "formula": "O", "covered_by": "O*, 10 in the cell, or 5.6 a nm²", "face": "Rh(211)", "about": "Part of a network of reactions for the thermal atomic layer deposition of Rh on itself. The slab was cut from the crystal at rev-vdW-DF2's lattice (a = 3.811 Å), and is 8.4 Å thick, with its lowest 50% of atoms held. It has (111) terraces three atoms wide, between (100) steps. In rev-vdW-DF2's tests of this slab with Cl, CO and an adatom, a finer k-mesh than the energies' moved an energy of adsorption by up to 0.02 eV (1.3%), a wider cell (where the site was the same) by 0.006 eV (0.4%), and more held layers by 0.03 eV (1.7%), where the percentages are of those energies' mean size. The clean slab has no moment in rev-vdW-DF2, but r²SCAN+rVV10 has a magnetic state that is 2 meV an atom lower, which isn't used.", "method": "Plane-wave PAW DFT in our DFT code. rev-vdW-DF2 made the structures and vibrations, from starts that learned potentials proposed, and r²SCAN+rVV10, optB88-vdW and RPBE are single points on those structures. optB88-vdW is close kin to rev-vdW-DF2, so their agreement shows little. RPBE has no dispersion, so it binds large fragments too weakly, to the slab and to each other. A star marks what is adsorbed. Energies are electronic, with no zero-point energy unless they say so. PET-MAD ran with D3 dispersion. The slab is Rh120, with its lowest 60 atoms held, in a cell of 1.78 nm² by 22.5 Å, with a dipole correction. Its k-mesh is 2×2 shifted for structures and 2×2 shifted for energies, which are extrapolated from a Gaussian smearing of 0.2 eV. Each energy had a search for lower electronic states. rev-vdW-DF2's also tested for a magnet, and the other methods have spin only where it found one. In a bond or a structure the slab's atoms are marked (s) and the layer's (l), and z is from the slab's highest atom under the layer alone. Atoms count as bonded within 1.22 times the sum of their covalent radii plus 0.1 Å, and hollows of different stacking aren't told apart. Wavenumbers are with the slab held still, so by the reduced mass the stretch of a bond to one of its atoms is too low, by up to about half where that atom is much the lighter. The layer is held still too, so the stretch of a heavy atom's bond to one of its light atoms can be several times too low. The layer's copies are spectators, and whatever the equation names is added to them. Every structure has that same count, which stay whole on the slab but are arranged anew, and its energy is taken against the layer alone, as its own search arranged it, which needn't be the lowest way. What is added can squeeze the spectators into the rest of a small cell, which can cost more than on a wide face at this coverage. Only a metal atom that is added, bare or in a complex, may bond to spectators, and not if one of its ligands is their like. Any other bond to one counts as another species, and so as another step. Whether such a layer would form, or last at a process's temperature, isn't tested here.", "the_layer_alone_in_rev-vdW-DF2": {"copies_by_their_bonds": {"O to 3 Rh": 10}}, "known_errors": ["Against 9 binding energies of H, O and small molecules on Ru, Rh and Ir, derived from measurements, the mean absolute error was 0.33 eV (29% of the mean size) in rev-vdW-DF2, 0.49 (43%) in r²SCAN+rVV10, 0.33 (29%) in optB88-vdW and 0.29 (25%) in RPBE. In rev-vdW-DF2, all of them were too strong. RPBE's error is mostly that of NH₃ and two alkanes, which it binds too weakly or not at all. In rev-vdW-DF2, 7 differences between them of over 0.2 eV (0.61 on average) were 25% off, and 100% had the right sign. So rev-vdW-DF2 missed our pass mark (0.2 eV and 25%, with differences under 50% off and 85% right in sign). Trends between faces are barely tested. No measured case had a halogen, a precursor or a large ligand, or was on Mo or a compound.", "That check is of clean faces. Among spectators only two values were checked, water's binding among O on Ru and CO's barrier to burning among O on Rh (with 0.44 of a layer, against the measured 0.5), and the mean absolute error was 0.18 eV (20% of the mean size) in rev-vdW-DF2, 0.33 (37%) in r²SCAN+rVV10, 0.18 (21%) in optB88-vdW and 0.27 (30%) in RPBE. These are too few for a pass.", "A lower arrangement may exist. A fragment that is no step's reactant has seldom had such a start.", "Of 161 random states and tops on covered faces, a search twice as long from another seed found one lower by over 0.1 eV for 29 (18%), by 1.12 eV at most, and only a higher one for 25. It found one for 1 of the 2 that had none.", "In 14 random cases with no spin in the narrower cells, VASP's r²SCAN+rVV10 gave the saddles' heights over their two ends within 0.008 eV of this program's on average (1.0% of their mean size), and 0.04 eV at worst."], "search": "The learned potential PET-MAD relaxed 66 starts, and then 32 changes to the lowest. Some were set aside, as it bonded to a spectator (2 starts). Another learned potential relaxed the lowest again. DFT relaxed 4 of the proposed structures.", "reaction": "H2O(g) → O* + H2(g)", "its_energy_eV": {"covered": {"rev-vdW-DF2": 0.81, "r²SCAN+rVV10": 0.8, "optB88-vdW": 0.76, "RPBE": 1.25, "range": "0.49 eV, 54% of their mean size (0.05 eV without RPBE)", "signs": "agree"}, "clean": {"rev-vdW-DF2": 0.09, "r²SCAN+rVV10": 0.11, "optB88-vdW": 0.03, "RPBE": 0.37}}, "rise_from_the_clean_face_eV": {"rev-vdW-DF2": 0.72, "r²SCAN+rVV10": 0.69, "optB88-vdW": 0.73, "RPBE": 0.88, "range": "0.19 eV, 25% of their mean size (0.04 eV without RPBE)", "signs": "agree"}, "in_rev-vdW-DF2": {"bonded": "O to 3 Rh", "bonded_on_the_clean_face": "O to 2 Rh", "bonds_to_the_slab_Å": {"O1–Rh(s)": [1.93, 1.98, 2.0]}, "bader_charge_e": -0.75, "work_function_eV": {"the_layer_alone": 5.63, "with_it": 5.67}, "wavenumbers_cm-1": "348 426 480", "to_the_nearest_spectators_Å": ["O1–O(l) 2.92", "O1–O(l) 3.77", "O1–O(l) 4.72"], "structure_Å": "O1 0.00 0.00 0.74; Rh(s) -1.16 -0.08 -0.86; Rh(s) 0.72 1.69 -0.06; Rh(s) 1.48 -0.97 -0.03; O(l) -0.70 2.83 0.83; O(l) 3.06 -2.14 0.21; O(l) 3.98 2.45 0.13"}, "notes": ["Some of the clean face's values are from a cell of another width."], "run_times": ["a search for a fragment's layers with the learned potential PET-MAD (160 atoms): 5,590 s on 16 vCPUs (Intel Xeon).", "anneals by molecular dynamics, and relaxations with a learned potential, and not DFT (130 atoms): 33 s on one shared H100.", "relaxations with a learned potential, and not DFT, 2 runs (130 to 131 atoms): 1 s each on one shared H100.", "rev-vdW-DF2 relaxation of a slab in our DFT code, 9 runs (130 to 131 atoms): 107 to 479 s each on 16 vCPUs (AMD EPYC, Intel Xeon).", "rev-vdW-DF2 single point on a slab in our DFT code, with a search for lower electronic states, 3 runs (130 to 131 atoms): 72 to 1,006 s each on 16 vCPUs (AMD EPYC, Intel Xeon).", "a search for a fragment's poses with the learned potential PET-MAD (121 atoms): 64 s on 16 vCPUs (Intel Xeon).", "a search for a fragment's poses among spectators with the learned potential PET-MAD (131 atoms): 380 s on 16 vCPUs (AMD EPYC).", "r²SCAN+rVV10 single point on a slab in our DFT code, with a search for lower electronic states, 2 runs (130 to 131 atoms): 220 to 345 s each on 16 vCPUs (AMD EPYC, Intel Xeon).", "optB88-vdW single point on a slab in our DFT code, with a search for lower electronic states, 2 runs (130 to 131 atoms): 70 to 89 s each on 16 vCPUs (AMD EPYC).", "RPBE single point on a slab in our DFT code, with a search for lower electronic states, 2 runs (130 to 131 atoms): 69 to 96 s each on 16 vCPUs (AMD EPYC, Intel Xeon).", "rev-vdW-DF2 force constants of an adsorbate by finite differences in our DFT code (131 atoms): 692 s on 16 vCPUs (Intel Xeon)."]}